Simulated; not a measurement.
{"formula": "TaRu7", "space_group": "P-6m2", "property": "lattice thermal conductivity", "of": {"temperature_K": 600}, "method": {"name": "the phonons' Boltzmann equation with three-phonon, four-phonon and isotope scattering but none by electrons, and wave-like tunnelling between branches, on forces from r²SCAN", "program": "The DFT code, phono3py 4.13 and FourPhonon 1.3, with our own scripts for the force constants", "known_error": "In our test on six metals, against the lattice's part in published calculations that have the electrons' scattering, three came within 15% and three were about 2 to 4 times too high, and four carbides and nitrides that we checked for their high values were 4 to 9 times too high."}, "notes": ["The conductivity is the ordered model's. Scattering by disorder is left out, so the disordered alloy's may be several times lower, above all where it mixes unlike masses.", "The conductivity is a mean over directions, for the perfect lattice as it is at 0 K, whether or not that survives to this temperature.", "The force constants were fitted to the forces in 108 randomly displaced supercells, without the long-range forces of Born charges, which need a gap.", "In r²SCAN the crystal has no gap, or one of under 0.1 eV. Heat that electrons carry, which is most of a good metal's, is left out, and so is their scattering of phonons. In our test, InAs, InSb and black phosphorus, whose calculated gaps are under 0.1 eV, came within 13% of their measured conductivities. Cu, TiC and θ-TaN came within 15% of the lattice's part in published calculations that have that scattering, but W was 4 times as high. Al was about 2 to 3.5 times as high as published even without it. TiN, HfN, TaC and NbC, which were checked for their high values, were 4 to 9 times as high as published lattice parts.", "The strongest bonds set the cubic forces' share, which says little of a loosely held atom.", "The carriers' medians are weighted by the heat that each mode carries, and that of the free path needn't be the product of the other two. These medians follow whichever modes still carry the heat, so more scattering can raise them.", "Branches are counted from the lowest at each wavevector.", "The phonons' mesh has 1,573 wavevectors, and a listed mode's share of the heat is that of all its equivalent wavevectors together. The modes nearest Γ also stand for the longer waves that the mesh misses, so their shares, and those of the lowest frequencies, depend on the mesh. The four-phonon rates are sampled at random, so the lifetime and share of a mode that is scattered mostly that way can be far off.", "Tunnelling between branches is in the conductivity, and is left out of the shares of the heat and of the medians. Tunnelling isn't calculated again for any figure in grains, with one isotope or without four-phonon scattering.", "The grains' walls are taken to scatter every phonon.", "The heat capacity and the diffusivity too are the vibrations' alone.", "The supercells' electrons are smeared by 0.2 eV, which weakens any anomaly that comes from the Fermi surface.", "Wavevectors q are in the reciprocal axes of the conventional cell.", "The values leave out spin–orbit coupling."], "values": {"conductivity_W_per_m_K": 6.1, "conductivity_by_axis_W_per_m_K": {"a": 5.7, "b": 5.7, "c": 6.9}, "isotopically_pure_conductivity_W_per_m_K": 6.5, "conductivity_in_100_nm_grains_W_per_m_K": 5.0, "lattice_thermal_diffusivity_mm2_per_s": 2.1, "isochoric_heat_capacity_MJ_per_m3_K": 2.91, "heat_carriers": {"median_free_path_nm": 11, "median_speed_km_per_s": 2.4, "median_lifetime_ps": 5.4, "percent_of_heat_capacity_that_carries_half_the_heat": 3.6}, "frequency_below_which_heat_is_carried_cm-1": {"50%": 115, "90%": 192}, "percent_of_heat_by_frequency_cm-1": {"0 to 25": 4, "25 to 50": 11, "50 to 75": 11, "75 to 100": 17, "100 to 125": 11, "125 to 150": 13, "150 to 175": 15, "175 to 200": 11, "200 to 225": 5, "over 225": 1}, "percent_of_heat_by_branch": {"1": 14, "2": 16, "3": 22, "4": 2, "5": 4, "6": 4, "7 to 24": 38}, "modes_that_carry_the_most_heat": [{"branch": 3, "at": "q = (1/11, 0, 1/13)", "equivalent_wavevectors": 12, "frequency_cm-1": 55, "speed_km_per_s": 6.1, "lifetime_ps": 12, "percent_of_heat": 3.3}, {"branch": 3, "at": "q = (1/11, 0, 0)", "equivalent_wavevectors": 6, "frequency_cm-1": 40, "speed_km_per_s": 6.1, "lifetime_ps": 18, "percent_of_heat": 2.9}, {"branch": 3, "at": "q = (2/11, 1/11, 1/13)", "equivalent_wavevectors": 24, "frequency_cm-1": 105, "speed_km_per_s": 4.8, "lifetime_ps": 7.2, "percent_of_heat": 1.9}, {"branch": 3, "at": "q = (1/11, 1/11, 1/13)", "equivalent_wavevectors": 12, "frequency_cm-1": 77, "speed_km_per_s": 5.8, "lifetime_ps": 8.2, "percent_of_heat": 1.7}, {"branch": 3, "at": "q = (0, 0, 1/13)", "equivalent_wavevectors": 2, "frequency_cm-1": 39, "speed_km_per_s": 6.6, "lifetime_ps": 25, "percent_of_heat": 1.6}, {"branch": 3, "at": "q = (1/11, 0, 2/13)", "equivalent_wavevectors": 12, "frequency_cm-1": 84, "speed_km_per_s": 5.7, "lifetime_ps": 7.9, "percent_of_heat": 1.5}, {"branch": 2, "at": "q = (1/11, 0, 0)", "equivalent_wavevectors": 6, "frequency_cm-1": 22, "speed_km_per_s": 3.5, "lifetime_ps": 27, "percent_of_heat": 1.4}, {"branch": 2, "at": "q = (1/11, 0, 1/13)", "equivalent_wavevectors": 12, "frequency_cm-1": 32, "speed_km_per_s": 3.6, "lifetime_ps": 15, "percent_of_heat": 1.4}], "heat_capacity_weighted_anharmonic_linewidth_percent_of_frequency": 0.81, "cubic_forces_at_classical_thermal_displacements_percent_of_harmonic": 19, "four_phonon_percent_of_heat_carrying_phonons_scattering": 23, "tunnelling_percent_of_conductivity": 4}, "structure": {"cell": {"a": 5.467, "c": 4.331}, "sites": [["Ta", "1a", 0, 0, 0], ["Ru", "1d", "1/3", "2/3", 0.5], ["Ru", "3j", 0.4965, 0.5035, 0], ["Ru", "3k", 0.8284, 0.1716, 0.5]], "relaxed_in": "r²SCAN", "starting_structure": "an ordered model of a disordered alloy, made by putting other elements into a structure from the Materials Project or the Crystallography Open Database and relaxing it with the learned potential PET-OMat"}, "ground_state": {"method": "r²SCAN", "program": "dft", "energy_above_hull_meV_per_atom": 39, "magnetic_order": "none"}, "notes_on_the_results": {"notes": ["The conductivity would be 46% higher without four-phonon scattering, and 3% lower in the relaxation-time approximation. The rise without four-phonon scattering is more than those collisions' share suggests, partly since it rests on modes with little other scattering, which are sampled coarsely.", "Our own correction for the longest sound waves, which phono3py's mesh samples poorly, gives 6% of the conductivity.", "A separate calculation of its harmonic spectrum, by frozen waves, found no imaginary mode at its own wavevectors."]}, "run_times": {"this_property": ["Drawing of randomly displaced supercells: 1 s on 4 vCPUs (AMD EPYC).", "r²SCAN single point, 112 runs: from 13 s (24 atoms, 50 k-points) to 68 s (40 atoms, 80 k-points) on 16 vCPUs, summing to 53 min.", "phono3py and FourPhonon, phonon Boltzmann transport with three-phonon scattering and randomly sampled four-phonon processes, after a fit of force constants to given forces (8 atoms, 1,573 three-phonon q-points): 4.3 min on 16 vCPUs (AMD EPYC).", "Together these used 15 vCPU-hours."]}}